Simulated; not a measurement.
{"formula": "Mg3Ag4In2", "space_group": "P-3m1", "property": "Bader charges", "method": {"name": "r²SCAN, with Bader's analysis of the density", "program": "our DFT code", "known_error": "In our tests on over 100 crystals, our DFT code's and VASP's mean charges of an element differed by 0.01 e in the median, and by about 0.3 e at most, in perchlorates, where our DFT code's match a calculation with all the electrons."}, "notes": ["Sites are numbered by element in the order of the structure's list, and are given only where an element's atoms differ by 0.05 e or more.", "A Bader charge is not an oxidation state: in a salt it's usually smaller, and in an alloy it also counts how the atoms share the space.", "Our own script averages the atoms' charges, and gives any maximum of the density on a bond between two like atoms of a non-metal or metalloid to those atoms.", "Electrons between the atoms, as in an electride, count as an atom's unless the density has a maximum there."], "values": {"mean_charges_e": {"Mg": 1.55, "Ag": -1.0, "In": -0.33}, "charges_of_unlike_sites_e": {"Mg1": 1.59, "Mg2": 1.53, "Ag1": -1.17, "Ag2": -0.83}, "mean_basin_volumes_Å3": {"Mg": 6.6, "Ag": 25.3, "In": 24.6}}, "structure": {"cell": {"a": 4.738, "c": 8.77}, "sites": [["Mg", "1a", 0, 0, 0], ["Mg", "2d", "1/3", "2/3", 0.4241], ["Ag", "2c", 0, 0, 0.34], ["Ag", "2d", "1/3", "2/3", 0.1022], ["In", "2d", "1/3", "2/3", 0.7752]], "relaxed_in": "r²SCAN", "starting_structure": "a calculated one from the Alexandria database"}, "ground_state": {"method": "r²SCAN", "program": "our DFT code", "energy_above_hull_meV_per_atom": 20, "magnetic_order": "none"}, "run_times": {"this_property": ["Our DFT code, r²SCAN single point with Bader charges (9 atoms, 576 k-points): 18 s on 4 vCPUs (AMD EPYC)."]}}